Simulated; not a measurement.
{"formula": "La5Sn3Cl", "space_group": "P6_3/mcm", "property": "magnetic moments under pressure", "method": {"name": "r²SCAN, from cells of slightly less and more volume with the shape and atoms relaxed, at 0 K", "program": "dft", "known_error": "In our tests of r²SCAN on three strongly magnetic metals, the net moment's fall with pressure was within 12% of the measured one in two of them, but three times too small in YFe₂, and in 29 crystals whose d ln m/d ln V was 1 or more, another meta-GGA found no magnetic order in half, and typically differed by a factor of two in the rest."}, "notes": ["The values leave out spin–orbit coupling.", "The remaining notes are on the crystal's structure and ground state.", "r²SCAN can give a metal moments that are too large, or that the real one lacks, and can choose the wrong order."], "values": {"log_moment_slope_with_log_volume": 0.24, "hydrostatic_bulk_modulus_GPa": 53.9}, "structure": {"cell": {"a": 9.655, "c": 6.976}, "sites": [["La", "4d", "1/3", "2/3", 0], ["La", "6g", 0.2635, 0, 0.25], ["Sn", "6g", 0.6128, 0, 0.25], ["Cl", "2b", 0, 0, 0]], "relaxed_in": "r²SCAN", "starting_structure": "a measured one from the Crystallography Open Database"}, "ground_state": {"method": "r²SCAN", "program": "dft", "energy_above_hull_meV_per_atom": 0, "magnetic_order": "ferromagnetic"}, "notes_on_the_results": {"notes": ["With 2% less and more volume (steps of 0.02 in ln V), and the shape and atoms relaxed, in the same magnetic order, the pressure changes by +1.12 and −1.04 GPa, which is a bulk modulus of 53.9 GPa. Each 1% of volume changes a by 0.23% and c by 0.53%.", "The integral of the spin density's size, which is 0.28 μB per atom, changes by −0.46% when squeezed and by +0.51% when stretched, so d ln m/d ln V is 0.24. The net moment changes by +0.001 and 0.000 μB per formula unit."]}, "run_times": {"this_property": ["r²SCAN relaxation in a fixed cell, 7 runs (18 atoms, 175 k-points, spin-polarised): from 40 s (2 steps) to 61 s (3 steps) on 16 vCPUs, summing to 5.9 min."]}}